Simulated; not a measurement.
{"formula": "YPd2Au6", "space_group": "C2/m", "property": "Bader charges", "method": {"name": "r²SCAN, with Bader's analysis of the density", "program": "our DFT code", "known_error": "In our tests on over 100 crystals, our DFT code's and VASP's mean charges of an element differed by 0.01 e in the median, and by about 0.3 e at most, in perchlorates, where our DFT code's match a calculation with all the electrons."}, "notes": ["Sites are numbered by element in the order of the structure's list, and are given only where an element's atoms differ by 0.05 e or more.", "A Bader charge is not an oxidation state: in a salt it's usually smaller, and in an alloy it also counts how the atoms share the space.", "Our own script averages the atoms' charges, and gives any maximum of the density on a bond between two like atoms of a non-metal or metalloid to those atoms.", "Electrons between the atoms, as in an electride, count as an atom's unless the density has a maximum there.", "The values leave out spin–orbit coupling."], "values": {"mean_charges_e": {"Y": 1.82, "Pd": -0.17, "Au": -0.25}, "charges_of_unlike_sites_e": {"Au1": -0.21, "Au2": -0.2, "Au3": -0.33}, "mean_basin_volumes_Å3": {"Y": 13.0, "Pd": 17.0, "Au": 18.9}}, "structure": {"cell": {"a": 12.499, "b": 4.079, "c": 6.628, "beta": 108.65}, "sites": [["Y", "2a", 0, 0, 0], ["Pd", "4i", 0.4481, 0, 0.6692], ["Au", "4i", 0.1089, 0, 0.661], ["Au", "4i", 0.2256, 0, 0.3402], ["Au", "4i", 0.3301, 0, 0.9903]], "relaxed_in": "r²SCAN", "starting_structure": "a calculated one from the Alexandria database"}, "ground_state": {"method": "r²SCAN", "program": "our DFT code", "energy_above_hull_meV_per_atom": 22, "magnetic_order": "none"}, "run_times": {"this_property": ["Our DFT code, r²SCAN single point with Bader charges (9 atoms, 576 k-points): 16 s on 16 vCPUs (AMD EPYC)."]}}